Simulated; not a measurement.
{"formula": "MgIn4SnS8", "space_group": "R3m", "property": "optical response and colour of a metal", "method": {"name": "r²SCAN", "program": "dft", "known_error": "In our tests on 21 metals, its reflectance near 633 nm missed the measured one by 4 percentage points in the median, but by 19 to 28 in copper, TiN and AuAl₂, and in an earlier test by 38 in VN."}, "notes": ["The spectrum is that of independent particles, without local fields or spin–orbit coupling. The free electrons' damping isn't calculated, but taken as 0.1 eV. The transitions between bands are smeared by 0.1 eV, and their lifetimes, which would smooth peaks and dips, are left out.", "A reflectance is a flat surface's at normal incidence, and the colour is that of its mirror reflection in daylight. They and ε are means over polarisations. The film is free-standing and has that mean ε, and the sunlight is AM1.5G. The sphere is far smaller than the wavelength, and a value for a range is a mean over photon energy. The dip is the lowest clear local minimum from 390 to 750 nm, and its place is only rough.", "The lowest plasmon is taken as the first energy at which ε₁ rises through zero with an ε₂ under 2, or under 5 if that zero is sharp. The strongest peak of energy loss can lie far higher. Over 8 eV ε₁ often grazes zero, so the plasmon can be many eV wide, and another zero could have counted. Its energy hasn't been tested against measurement."], "values": {"unscreened_plasma_energy_of_free_electrons_eV": 1.54, "least_unscreened_plasma_energy_over_polarisations_eV": 1.46, "polarisation_of_plasmon_and_onset": "along c", "lowest_plasmon_eV": 16.25, "interband_onset_eV": 0.5, "reflectance_percent": {"450 nm": 29, "550 nm": 22, "633 nm": 22, "650 nm": 21}, "permittivity_at_633_nm": {"ε1": 7.5, "ε2": 0.8}, "dip_in_reflectance": {"wavelength_nm": 390, "reflectance_percent": 25}, "interband_ε2": {"0.5 eV": 0.82, "0.75 eV": 0.59, "1 eV": 0.68, "1.25 eV": 1.3, "1.5 eV": 1.4, "2 eV": 0.91, "3 eV": 4.1, "5 eV": 9.0}, "colour_CIELAB": {"L*": 55, "a*": 2, "b*": -9, "C*": 9}, "sunlight_absorbed_by_an_opaque_piece_percent": 79, "daylight_through_a_10_nm_film_percent": 80, "width_of_hyperbolic_range_eV": 0.0, "absorption_of_a_small_sphere_in_water_um2_per_um3": {"400 to 700 nm": 3.2, "700 to 1350 nm": 1.7}, "mean_interband_ε2_from_800_to_2500_nm": 0.94}, "structure": {"cell": {"a": 7.795, "c": 18.938}, "sites": [["Mg", "3a", 0, 0, 0], ["In", "3a", 0, 0, 0.2395], ["In", "9b", 0.1702, 0.8298, 0.4535], ["Sn", "3a", 0, 0, 0.6249], ["S", "3a", 0, 0, 0.3769], ["S", "3a", 0, 0, 0.8658], ["S", "9b", 0.1626, 0.8374, 0.7131], ["S", "9b", 0.1742, 0.8258, 0.1968]], "relaxed_in": "r²SCAN", "starting_structure": "a calculated one from the Alexandria database"}, "ground_state": {"method": "r²SCAN", "program": "dft", "energy_above_hull_meV_per_atom": 74, "magnetic_order": "none"}, "notes_on_the_results": {"notes": ["The free electrons' plasma energy is 1.54 eV (1.5 across c and 1.7 along c). The plasmon is given for light polarised along c, where the crystal conducts best. That polarisation's ε₁ first rises through zero at 0.61 eV, but with an ε₂ of 2.5 that is too damped to count as a plasmon. With such a loss a zero counts only if its width is under a fifth of its energy, and this one's width is 0.29 eV, which depends on the assumed damping. The lowest zero that is sharp, or has little loss, is the plasmon at 16.25 eV.", "Up to 8 eV, the mean ε₂ of the transitions between bands has 6 peaks, of which the lowest in energy and the most prominent are 1.4 at 0.6 eV, 4.3 at 3.0 eV, 10 at 4.8 eV and 11 at 5.6 eV. For light polarised along c, the ε₂ of the transitions between bands first reaches 1 at 0.50 eV. A clear window, in which it stays under 1 just above the plasmon, is looked for only where the plasmon lies under 5 eV.", "At 633 nm, depending on the polarisation, it reflects 23% across c and 20% along c, a contrast of 3 points.", "Between 0.5 and 5 eV, a small sphere of it in water absorbs with its most prominent peak at 3.04 eV, where its cross-section for each volume is 8.5 μm² per μm³ and ε is 8.2 + 4.2i for the polarisation that absorbs most. By 5 eV that cross-section has risen further, to 34. The sphere's plasmon needs ε₁ near −3.5 and a small ε₂.", "From 7.05 eV to 7.39 eV, ε₁ is negative for one polarisation and positive for another, and that is the widest of several such stretches. But to count as hyperbolic it has to be larger in size than ε₂ in both, and no such range is 0.05 eV wide. Within that stretch it comes nearest at 7.24 eV, where ε is −1.7 + 5.9i across c and 0.51 + 5.6i along c.", "The remaining notes are on the crystal's structure and ground state.", "The ground state's Fermi level lies about 1.6 eV above a gap of about 0.4 eV, with 2 electrons between them for every 14 atoms."]}, "run_times": {"this_property": ["r²SCAN single point with independent-particle optics (14 atoms, 6×6×6 k-mesh, 156 bands, k·p interpolation between the k-points): 2.0 min on 4 vCPUs (AMD EPYC)."]}}